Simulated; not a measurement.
{"formula": "BaMg2In4Al", "space_group": "R-3m", "property": "orbital make-up of the electronic states", "method": {"name": "r²SCAN, with Löwdin's projections of the states", "program": "our DFT code", "known_error": "In our tests on 61 crystals, our DFT code and VASP agreed within 0.05 eV on a centre and 1 point on a share nine times in ten, but another choice of orbitals often changes a share by 10 to 60% of itself, and typically moves a centre by 0.1 eV, or by 0.3 for an early metal's d and 0.7 for a metal's p."}, "notes": ["Our DFT code projects the states on free atoms' orbitals, made orthogonal by Löwdin's method, and our own script averages over energy, so counts and shares are approximate.", "A shell's centre is the mean energy of the middle 80% of its filled states, over all its element's atoms, and its marks are the means around their 10% and 90% points. Its count includes its share of the bonds, so a formally empty shell has one too.", "Energies are from the Fermi level, and states are counted down to −17 eV. A shell may have gaps between its marks, so its centre is a mean and needn't be a level. Weight in a distant band can pull a mark far out, and the centre too.", "Densities of states are of both spins, and are converged to about 5%, except beside narrow peaks and in dips. Those at the Fermi level are averaged over about 0.1 eV, so beside a steep edge they take in its tail.", "The rest of the states lies in shells that aren't named, such as most elements' outer s, or in no orbital, as between the atoms. Most metals' empty p shells aren't projected on, so their neighbours' counts and shares take in part of that weight.", "The empty d shell of Ba is projected on for the shares, and not for the counts.", "The d shell of Ba is wide enough to take in part of the neighbours' states, so its weight at the Fermi level can be too high.", "These states are calculated without spin–orbit coupling, which would split Ba 5p and In 5p."], "structure": {"cell": {"a": 5.041, "c": 29.694}, "sites": [["Ba", "3a", 0, 0, 0], ["Mg", "6c", 0, 0, 0.2344], ["In", "6c", 0, 0, 0.1306], ["In", "6c", 0, 0, 0.4051], ["Al", "3b", 0, 0, 0.5]], "relaxed_in": "r²SCAN", "starting_structure": "a calculated one from the Alexandria database"}, "values": {"filled_shells": {"Ba 5p": {"electrons_per_atom": 6.0, "centre_eV": -14.05, "lower_mark_eV": -14.2, "upper_mark_eV": -14.0}, "In 5s": {"electrons_per_atom": 1.4, "centre_eV": -5.08, "lower_mark_eV": -8.2, "upper_mark_eV": -1.5}, "In 5p": {"electrons_per_atom": 2.5, "centre_eV": -2.64, "lower_mark_eV": -7.0, "upper_mark_eV": -0.6}, "Al 3p": {"electrons_per_atom": 2.0, "centre_eV": -4.2, "lower_mark_eV": -7.6, "upper_mark_eV": -0.9}}, "states_at_the_fermi_level_per_eV_per_atom": 0.39, "mean_states_per_eV_per_atom_in_ranges_from_the_fermi_level": {"−1.5 to 0 eV": 0.44, "−0.3 to 0 eV": 0.37, "0 to 0.3 eV": 0.38, "0 to 1.5 eV": 0.46}, "shares_at_the_fermi_level_percent": {"In 5p": 43, "Ba 5d": 18, "In 5s": 13, "Al 3p": 9, "the rest": 16}, "states_at_the_fermi_level_per_eV_per_atom_of_its_element": {"Ba 5d": 0.56, "In 5s": 0.11, "In 5p": 0.34, "Al 3p": 0.29}}, "ground_state": {"method": "r²SCAN", "program": "our DFT code", "energy_above_hull_meV_per_atom": 131, "magnetic_order": "none"}, "notes_on_the_results": {"notes": ["Within 1.5 eV of the Fermi level the density of states, per eV and atom and averaged over about 0.1 eV, is highest (0.63) at −1.35 eV. It stays above half of that from −2.38 to −0.63 eV, which reaches beyond those 1.5 eV. Within 1.5 eV of the Fermi level it is lowest (0.24) at +0.35 eV."]}, "run_times": {"this_property": ["Our DFT code, r²SCAN single point with density of states, 2 runs (8 atoms, 8×8×8 k-mesh, 15×15×15 k-mesh for the density of states): 17 to 32 s each on 16 vCPUs.", "Of these, the runs added for the analysis of the shells (methods run: r²SCAN) used 8.5 vCPU-minutes.", "Of these, the runs added for the analysis of the Fermi level (methods run: r²SCAN) used 4.5 vCPU-minutes.", "A calculation may also rest on runs that weren't added for it."]}}